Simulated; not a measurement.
{"formula": "ZrFeAl5", "space_group": "P4/mmm", "property": "orbital make-up of the electronic states", "method": {"name": "r²SCAN, with Löwdin's projections of the states", "program": "our DFT code", "known_error": "In our tests on 61 crystals, our DFT code and VASP agreed within 0.05 eV on a centre and 1 point on a share nine times in ten, but another choice of orbitals often changes a share by 10 to 60% of itself, and typically moves a centre by 0.1 eV, or by 0.3 for an early metal's d and 0.7 for a metal's p."}, "notes": ["Our DFT code projects the states on free atoms' orbitals, made orthogonal by Löwdin's method, and our own script averages over energy, so counts and shares are approximate.", "A shell's centre is the mean energy of the middle 80% of its filled states, over all its element's atoms, and its marks are the means around their 10% and 90% points. Its count includes its share of the bonds, so a formally empty shell has one too.", "Energies are from the Fermi level, and states are counted down to −12 eV, or −17 for Zr 4d and Al 3p. A shell may have gaps between its marks, so its centre is a mean and needn't be a level. Weight in a distant band can pull a mark far out, and the centre too.", "Densities of states are of both spins, and are converged to about 5%, except beside narrow peaks and in dips. Those at the Fermi level are averaged over about 0.1 eV, so beside a steep edge they take in its tail.", "The rest of the states lies in shells that aren't named, such as most elements' outer s, or in no orbital, as between the atoms. Most metals' empty p shells aren't projected on, so their neighbours' counts and shares take in part of that weight.", "The remaining notes are on the crystal's structure and ground state.", "r²SCAN puts the magnetic metals Cr, Fe and Co too low in energy beside many of their compounds, so one that has been made can seem unstable, most of all where that element is among its competing phases.", "r²SCAN can give a metal moments that are too large, or that the real one lacks, and can choose the wrong order."], "structure": {"cell": {"a": 4.101, "c": 6.743}, "sites": [["Zr", "1a", 0, 0, 0], ["Fe", "1b", 0, 0, 0.5], ["Al", "1c", 0.5, 0.5, 0], ["Al", "4i", 0, 0.5, 0.3072]], "relaxed_in": "r²SCAN", "starting_structure": "a calculated one from the Open Quantum Materials Database"}, "values": {"filled_shells": {"Zr 4d": {"electrons_per_atom": 3.5, "centre_eV": -2.67, "lower_mark_eV": -5.8, "upper_mark_eV": -0.7}, "Fe 3d": {"electrons_per_atom": 7.2, "centre_eV": -1.99, "lower_mark_eV": -3.6, "upper_mark_eV": -0.8}, "Al 3p": {"electrons_per_atom": 2.1, "centre_eV": -3.76, "lower_mark_eV": -7.7, "upper_mark_eV": -1.2}}, "states_at_the_fermi_level_per_eV_per_atom": 0.41, "mean_states_per_eV_per_atom_in_ranges_from_the_fermi_level": {"−1.5 to 0 eV": 0.54, "−0.3 to 0 eV": 0.36, "0 to 0.3 eV": 0.41, "0 to 1.5 eV": 0.45}, "shares_at_the_fermi_level_percent": {"Fe 3d": 40, "Al 3p": 30, "Zr 4d": 21, "the rest": 9}, "states_at_the_fermi_level_per_eV_per_atom_of_its_element": {"Zr 4d": 0.6, "Fe 3d": 1.14, "Al 3p": 0.17}}, "ground_state": {"method": "r²SCAN", "program": "our DFT code", "energy_above_hull_meV_per_atom": 21, "magnetic_order": "antiferromagnetic"}, "notes_on_the_results": {"notes": ["Within 1.5 eV of the Fermi level the density of states, per eV and atom and averaged over about 0.1 eV, is highest (1.13) at −1.25 eV. It stays above half of that from −1.53 to −0.98 eV, which reaches beyond those 1.5 eV. Within 1.5 eV of the Fermi level it is lowest (0.24) at −0.40 eV."]}, "run_times": {"this_property": ["Our DFT code, r²SCAN single point with density of states (14 atoms, 7×7×7 k-mesh, 13×13×13 k-mesh for the density of states, spin-polarised): 60 s on 16 vCPUs (AMD EPYC)."]}}